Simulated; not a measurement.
{"formula": "CaLa4Sb5", "space_group": "Immm", "property": "electric field gradients and quadrupole couplings", "method": {"name": "r²SCAN+rVV10", "program": "dft", "known_error": "In our tests on 74 crystals, 83 quadrupole couplings of various elements lay typically 10% from the measured ones, and within 25% four times in five, though small ones can be far off."}, "notes": ["Spin–orbit coupling is left out, which can move the gradients at and beside Sb. In our tests it moved some heavy elements' by next to nothing, and Bi's in Bi₂Se₃ by over half."], "caution": "Some of these results are doubtful; see the notes after them.", "structure": {"cell": {"a": 4.61, "b": 6.501, "c": 22.981}, "sites": [["Ca", "2a", 0, 0, 0], ["La", "4i", 0, 0, 0.1984], ["La", "4i", 0, 0, 0.4017], ["Sb", "2d", 0.5, 0, 0.5], ["Sb", "4j", 0.5, 0, 0.1002], ["Sb", "4j", 0.5, 0, 0.3003]], "relaxed_in": "r²SCAN+rVV10", "starting_structure": "a calculated one from the Alexandria database"}, "values": {"sites": null}, "ground_state": {"method": "r²SCAN+rVV10", "program": "dft", "energy_above_hull_meV_per_atom": 54, "magnetic_order": "none"}, "notes_on_the_results": {"notes": ["The gradients are for atoms at rest. Vzz is the tensor's principal value of largest size, in 10²¹ V/m², and η its asymmetry. C_Q is the size of eQVzz/h, for ¹²¹Sb, which has spin 5/2 and Q = −543 mb (Stone, IAEA, INDC(NDS)-0833, 2021). A site's number counts its element's sites in the structure's order. None is given as a value, since a gradient at Sb didn't settle.", "At Sb1, Vzz = +2.86 along b (towards a neighbouring Ca) and η = 0.02, so ¹²¹Sb has C_Q = 37.5 MHz and its highest NQR line at 11.3 MHz.", "The gradient at Sb2 didn't settle, since its Vzz of about +0.40 changes by 0.11 on a coarser mesh of k-points.", "At Sb3, Vzz = −2.07 along b (towards a neighbouring La) and η = 0.60, so ¹²¹Sb has C_Q = 27.2 MHz and its highest NQR line at 7.69 MHz.", "By Löwdin's projections, Sb1's p orbital along the axis of Vzz holds 1.37 electrons, and the two across it 1.29 each on average; Sb3's p orbital along the axis of Vzz holds 1.30 electrons, and the two across it 1.29 each on average. These counts move charge from anions to cations, so they compare only between sites with like neighbours, and to about 0.03 electron. In our tests an imbalance of under 0.2 electron followed the gradient poorly.", "Vzz at other sites: Ca −0.17 (with η = 0.94, so of unsure sign), La1 −0.36 (with η = 0.81, so of unsure sign), La2 −0.37.", "At another element's site that isn't called unsure, a coarser mesh of k-points may change the gradient by up to a quarter, or by 0.04 × 10²¹ V/m² where it is small.", "The remaining notes are on the crystal's structure and ground state.", "Spin–orbit coupling takes the ground state's density of states at the Fermi level from 0.49 to 0.39 per eV per atom."]}, "run_times": {"this_property": ["r²SCAN+rVV10 single point with electric field gradients, 2 runs (10 atoms): 17 s (560 k-points) and 41 s (1,280 k-points) on 16 vCPUs (AMD EPYC).", "r²SCAN+rVV10 single point (10 atoms, 336 k-points): 20 s on 16 vCPUs (AMD EPYC).", "Together these used 21 vCPU-minutes."]}}